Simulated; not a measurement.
{"formula": "Sr3Ir4Ge4", "space_group": "Immm", "property": "Bader charges", "method": {"name": "r²SCAN, with Bader's analysis of the density", "program": "our DFT code", "known_error": "In our tests on over 100 crystals, our DFT code's and VASP's mean charges of an element differed by 0.01 e in the median, and by about 0.3 e at most, in perchlorates, where our DFT code's match a calculation with all the electrons."}, "notes": ["Sites are numbered by element in the order of the structure's list, and are given only where an element's atoms differ by 0.05 e or more.", "A Bader charge is not an oxidation state: in a salt it's usually smaller, and in an alloy it also counts how the atoms share the space.", "Our own script averages the atoms' charges, and gives any maximum of the density on a bond between two like atoms of a non-metal or metalloid to those atoms.", "Electrons between the atoms, as in an electride, count as an atom's unless the density has a maximum there.", "The values leave out spin–orbit coupling."], "structure": {"cell": {"a": 4.147, "b": 4.39, "c": 25.332}, "sites": [["Sr", "2a", 0, 0, 0], ["Sr", "4j", 0.5, 0, 0.146], ["Ir", "4i", 0, 0, 0.2492], ["Ir", "4j", 0.5, 0, 0.3994], ["Ge", "4i", 0, 0, 0.4487], ["Ge", "4j", 0.5, 0, 0.3011]], "relaxed_in": "r²SCAN", "starting_structure": "a calculated one from the Alexandria database"}, "values": {"mean_charges_e": {"Sr": 1.4, "Ir": -1.04, "Ge": -0.01}, "charges_of_unlike_sites_e": {"Ir1": -0.82, "Ir2": -1.27, "Ge1": -0.33, "Ge2": 0.3}, "mean_basin_volumes_Å3": {"Sr": 17.7, "Ir": 25.3, "Ge": 19.1}}, "ground_state": {"method": "r²SCAN", "program": "our DFT code", "energy_above_hull_meV_per_atom": 51, "magnetic_order": "none"}, "notes_on_the_results": {"notes": ["The remaining notes are on the crystal's structure and ground state.", "The crystal lies 51 meV per atom above another structure of this formula, one built by analogy with a form of Sr₃Ir₄Sn₄, in space group I-43m."]}, "run_times": {"this_property": ["Our DFT code, r²SCAN single point with Bader charges (11 atoms, 400 k-points): 38 s on 4 vCPUs (AMD EPYC)."]}}